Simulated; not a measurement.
{"formula": "C6H10", "space_group": "P-1", "property": "spin–orbit splittings at the band edges", "method": {"name": "r²SCAN with spin–orbit coupling", "program": "dft", "known_error": "In our tests on 11 semiconductors with no atom heavier than tellurium, r²SCAN's split-off energies were typically 5% under the measured ones (in Carrier and Wei, arXiv:cond-mat/0403409), while its gaps are usually too narrow, and its spin splittings have had only one test against measurement (Sakano et al., arXiv:1205.3005)."}, "notes": ["The bands, and so the gap, were made self-consistent with spin–orbit coupling, with no atom moved.", "The crystal has an inversion, which with time reversal keeps every level twofold, so no band's spins are split.", "Coordinates of k are in the reciprocal axes of the conventional cell.", "The remaining notes are on the crystal's structure and ground state.", "In a crystal of molecules, the gap in r²SCAN+rVV10 was typically 35 to 45% narrower than by G₀W₀ in our tests."], "values": {"r²SCAN_gap_without_the_coupling_eV": 4.92, "r²SCAN_gap_with_the_coupling_eV": 4.92, "valence_top_at": "near k = (−0.37, 0.04, 0.17)", "conduction_bottom_at": "near k = (0.46, 0.04, 0.12)", "valence_spin_splitting_meV": 0, "valence_spin_splitting_coefficient_α_eV_Å": 0, "conduction_spin_splitting_meV": 0, "conduction_spin_splitting_coefficient_α_eV_Å": 0}, "structure": {"cell": {"a": 6.245, "b": 6.325, "c": 7.294, "alpha": 79.5, "beta": 71.09, "gamma": 61.66}, "sites": [["C", "2i", 0.0035, 0.4972, 0.2412], ["C", "2i", 0.0624, 0.2365, 0.2668], ["C", "2i", 0.167, 0.5793, 0.2347], ["C", "2i", 0.3129, 0.0804, 0.3176], ["C", "2i", 0.4328, 0.4178, 0.2449], ["C", "2i", 0.486, 0.8394, 0.8016], ["H", "2i", 0.0648, 0.1774, 0.133], ["H", "2i", 0.0925, 0.7853, 0.62], ["H", "2i", 0.1083, 0.7719, 0.2195], ["H", "2i", 0.1844, 0.3764, 0.7724], ["H", "2i", 0.2837, 0.098, 0.4715], ["H", "2i", 0.3023, 0.9598, 0.7749], ["H", "2i", 0.3755, 0.8907, 0.2968], ["H", "2i", 0.4473, 0.4212, 0.3907], ["H", "2i", 0.4374, 0.515, 0.8549], ["H", "2i", 0.4622, 0.8467, 0.9564]], "relaxed_in": "r²SCAN+rVV10", "starting_structure": "a measured one, of the deuterated compound, from the Crystallography Open Database"}, "ground_state": {"method": "r²SCAN+rVV10", "program": "dft", "energy_above_hull_meV_per_atom": 98, "magnetic_order": "none"}, "notes_on_the_results": {"notes": ["Without the coupling, neither edge is a threefold level that lies clear of the other bands, so no split-off energy is given.", "The remaining notes are on the crystal's structure and ground state.", "Its volume ends 5% smaller than in the measured structure from which it began. The calculation leaves out thermal and zero-point expansion."]}, "run_times": {"this_property": ["r²SCAN single point, 2 runs (32 atoms): 5 s (180 k-points) and 7 s (48 k-points) on 16 vCPUs.", "r²SCAN single point with band energies, 3 runs (32 atoms, 48 k-points): from 7 s (bands at 30 k-points) to 11 s (bands at 179 k-points) on 16 vCPUs (Intel Xeon), summing to 27 s.", "r²SCAN+SOC single point with band energies (32 atoms, 48 k-points, with a search for the band edges over many further k-points): 16 s on 16 vCPUs (Intel Xeon).", "Together these used 15 vCPU-minutes."]}}